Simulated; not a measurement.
{"formula": "W2Mo3", "space_group": "I4/mmm", "property": "electric field gradients and quadrupole couplings", "method": {"name": "r²SCAN", "program": "dft", "known_error": "In our tests on 74 crystals, 83 quadrupole couplings of various elements lay typically 10% from the measured ones, and within 25% four times in five, though small ones can be far off."}, "notes": ["Spin–orbit coupling is left out, which can move the gradients at and beside W. In our tests it moved some heavy elements' by next to nothing, and Bi's in Bi₂Se₃ by over half."], "caution": "Some of these results are doubtful; see the notes after them.", "values": {"sites": null}, "structure": {"cell": {"a": 3.158, "c": 15.782}, "sites": [["W", "4e", 0, 0, 0.3998], ["Mo", "2a", 0, 0, 0], ["Mo", "4e", 0, 0, 0.2]], "relaxed_in": "r²SCAN", "starting_structure": "a calculated one from the Alexandria database"}, "ground_state": {"method": "r²SCAN", "program": "dft", "energy_above_hull_meV_per_atom": 4, "magnetic_order": "none"}, "notes_on_the_results": {"notes": ["The gradients are for atoms at rest. Vzz is the tensor's principal value of largest size, in 10²¹ V/m², and η its asymmetry. C_Q is the size of eQVzz/h, for ⁹⁵Mo, which has spin 5/2 and Q = −22 mb (Stone, IAEA, INDC(NDS)-0833, 2021). A site's number counts its element's sites in the structure's order. None is given as a value, since a gradient at Mo didn't settle.", "The gradient at Mo1 didn't settle, since its Vzz of about +0.06 changes by 0.14 on a coarser mesh of k-points.", "The gradient at Mo2 didn't settle, since its Vzz of about +0.24 changes by 0.11 on a coarser mesh of k-points.", "Vzz at other sites: W −0.80.", "At another element's site that isn't called unsure, a coarser mesh of k-points may change the gradient by up to a quarter, or by 0.04 × 10²¹ V/m² where it is small."]}, "run_times": {"this_property": ["r²SCAN single point with electric field gradients, 2 runs (5 atoms): 12 s (2,304 k-points) and 23 s (5,400 k-points) on 4 vCPUs (AMD EPYC)."]}}